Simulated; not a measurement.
{"formula": "V2MoPd", "space_group": "P4/mmm", "property": "altermagnetism and spin splitting", "method": {"name": "r²SCAN", "program": "dft", "known_error": "Its classing of a given order agreed with a second analysis for all 137 antiferromagnets in our tests, so it is as sure as the calculated order and structure."}, "notes": ["In the calculated order, spins are opposed in all of the V–V pairs at 2.84 Å and in none at 3.08 Å. The real crystal's pattern can be another.", "The remaining notes are on the crystal's structure and ground state.", "r²SCAN can give a metal moments that are too large, or that the real one lacks, and can choose the wrong order."], "structure": {"cell": {"a": 3.085, "c": 6.057}, "sites": [["V", "2g", 0, 0, 0.2346], ["Mo", "1c", 0.5, 0.5, 0], ["Pd", "1d", 0.5, 0.5, 0.5]], "relaxed_in": "r²SCAN", "starting_structure": "a calculated one from the Alexandria database"}, "values": {"is_altermagnet": false, "largest_spin_moment_within_a_sphere_μB": 0.87}, "ground_state": {"method": "r²SCAN", "program": "dft", "energy_above_hull_meV_per_atom": 75, "magnetic_order": "antiferromagnetic"}, "notes_on_the_results": {"notes": ["It isn't an altermagnet, since a translation takes one spin's atoms to the other's, which makes the two spins' bands the same at every k-point. None of the orders that were searched is one."]}}